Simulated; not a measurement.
{"formula": "Ba2PdO4", "space_group": "I4/mmm", "property": "a calculation that gave no result", "of": {"calculation": "magnetocrystalline anisotropy", "settings": {"functional": "r2SCAN", "self-consistent": false}}, "method": {"name": "magnetocrystalline anisotropy, for the crystal as relaxed in r²SCAN", "program": "dft"}, "notes": ["The remaining notes are on the crystal's structure and ground state.", "Without a U, r²SCAN can turn an insulating oxide or halide with moments into a metal.", "r²SCAN can give a metal moments that are too large, or that the real one lacks, and can choose the wrong order."], "caution": "The crystal's structure or ground state is in some doubt; see the notes after the results.", "structure": {"cell": {"a": 4.07, "c": 13.164}, "sites": [["Ba", "4e", 0, 0, 0.3573], ["Pd", "2a", 0, 0, 0], ["O", "4c", 0, 0.5, 0], ["O", "4e", 0, 0, 0.1544]], "relaxed_in": "r²SCAN", "starting_structure": "a calculated one from the Alexandria database"}, "ground_state": {"method": "r²SCAN", "program": "dft", "energy_above_hull_meV_per_atom": 46, "magnetic_order": "ferromagnetic", "kind_of_order_is_decided_in_this_method": false}, "notes_on_the_results": {"notes": ["The anisotropy is not settled, since the spins' response to spin–orbit coupling could not be solved.", "The remaining notes are on the crystal's structure and ground state.", "The magnetic order is undecided, since the lowest states are too close to rank with confidence."]}, "run_times": {"this_calculation": ["r²SCAN single point with force-theorem magnetic anisotropy (7 atoms, 486 k-points, spin-polarised): 76 s on 4 vCPUs (AMD EPYC).", "pymatgen, Ewald sums of magnetic dipoles: 1 s on 4 vCPUs (AMD EPYC).", "r²SCAN single point with force-theorem magnetic anisotropy, stopped by an error (7 atoms, 486 k-points, 3,888-point k-mesh for the non-self-consistent bands, spin-polarised): 48 s on 16 vCPUs (AMD EPYC).", "Together these used 18 vCPU-minutes."]}}